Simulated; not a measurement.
{"formula": "Tl3CdMn2Cl9", "space_group": "P-3m1", "property": "magnetic ordering temperature, exchange couplings and magnons", "method": {"name": "r²SCAN+U+rVV10 (U = 1.7 eV on Mn) fit to collinear orders' energies, with a classical Monte Carlo", "program": "The DFT code and UppASD 6.0.2", "known_error": "On oxides and fluorides with a U it was mostly too low, and came within a quarter of the measured ordering temperature for 7 of 9 in our first test but only 1 of 11 in a second, where it gave 0.1 to 2 times the measured one, and it was far too high for a ferromagnetic iodide."}, "notes": ["The couplings are from the energies of collinear orders, with the relaxed crystal held. 12 runs were made, in cells of up to 30 atoms. The k-meshes have 16 to 36 points.", "The magnons are from linear spin-wave theory without anisotropy.", "The Curie–Weiss temperature is much rougher than an ordering temperature, and can have the wrong sign where couplings compete.", "A coupling's neighbours are the number of such pairs that an atom of its first site has, on average.", "With the same couplings, quantum spins S would have mean-field and Curie–Weiss temperatures (S + 1)/S times as large as these classical ones.", "With a U the couplings and magnons may still be too strong. Classical spins order too low, which can hide that in the temperature.", "The values leave out spin–orbit coupling.", "The remaining notes are on the crystal's structure and ground state.", "In our tests on five chlorides and bromides, the gap in r²SCAN with a U was up to 1.5 eV too narrow.", "r²SCAN+U+rVV10 can choose the wrong magnetic order, or give one to a crystal that really has none."], "values": {"neel_temperature_K": 51, "mean_field_temperature_K": 95, "curie_weiss_temperature_K": -132, "model_keeps_the_order": true, "magnon_bandwidth_meV": 8.8, "fastest_magnon_speed_km_per_s": 5.1, "slowest_magnon_speed_km_per_s": 3.7, "mean_spins_with_what_they_induce_μB": {"Mn": 5.0}, "chief_couplings": [{"pair": "Mn–Mn", "distance_Å": 4.99, "neighbours": 3, "spins": "opposed", "J_meV": -8.6}, {"pair": "Mn–Mn", "distance_Å": 7.13, "neighbours": 6, "spins": "parallel", "J_meV": -0.8}, {"pair": "Mn–Mn", "distance_Å": 7.21, "neighbours": 3, "spins": "opposed", "J_meV": -1.2}]}, "structure": {"cell": {"a": 7.129, "c": 8.734}, "sites": [["Tl", "1a", 0, 0, 0], ["Tl", "2d", "1/3", "2/3", 0.3359], ["Cd", "1b", 0, 0, 0.5], ["Mn", "2d", "1/3", "2/3", 0.839], ["Cl", "3e", 0.5, 0, 0], ["Cl", "6i", 0.1698, 0.8302, 0.6714]], "relaxed_in": "r²SCAN+U+rVV10 (U = 1.7 eV on Mn)", "starting_structure": "a calculated one from the Alexandria database"}, "ground_state": {"method": "r²SCAN+U+rVV10", "program": "dft", "energy_above_hull_meV_per_atom": 30, "magnetic_order": "antiferromagnetic"}, "notes_on_the_results": {"notes": ["They are fitted to E = −Σ J e·e over pairs of unit vectors, so a positive J favours parallel spins. There are 5 couplings, out to 8.7 Å, which take in those of longer bonds. Of the couplings, 2 are too small to tell from none, and taken as none. The fit misses the energies by 0.10 meV per spin, where those energies span 29 meV per spin.", "All of one atom's couplings add up to: Mn +24.5 meV. In such a sum each counts as positive where it favours this order. In the model, parallel spins lie 29 meV per spin above this order, with the structure held.", "In the model this order is stable against every small turn, so no spiral, canting or other order lies lower."]}, "run_times": {"this_property": ["r²SCAN+U+rVV10 single point, 2 runs (15 atoms, 36 k-points, spin-polarised): 18 to 26 s each on 4 vCPUs (Intel Xeon).", "r²SCAN+U+rVV10 single point, 10 runs (30 atoms, spin-polarised): from 8 s to 36 s (both of those: 18 k-points) on 16 vCPUs, summing to 2.9 min.", "UppASD, classical Heisenberg Monte Carlo temperature scan with the model's ground state and spin waves (2 spins and 12 couplings per cell, supercells of some thousands of spins): 19 s on 16 vCPUs (AMD EPYC).", "Together these used 55 vCPU-minutes."]}}